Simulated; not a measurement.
{"formula": "Ni5SbAs", "space_group": "P4/mmm", "property": "optical response and colour of a metal", "method": {"name": "r²SCAN", "program": "dft", "known_error": "In our tests on 21 metals, its reflectance near 633 nm missed the measured one by 4 percentage points in the median, but by 19 to 28 in copper, TiN and AuAl₂, and in an earlier test by 38 in VN."}, "notes": ["The spectrum is that of independent particles, without local fields or spin–orbit coupling. The free electrons' damping isn't calculated, but taken as 0.1 eV. The transitions between bands are smeared by 0.1 eV, and their lifetimes, which would smooth peaks and dips, are left out.", "A reflectance is a flat surface's at normal incidence, and the colour is that of its mirror reflection in daylight. They and ε are means over polarisations. The film is free-standing and has that mean ε, and the sunlight is AM1.5G. The sphere is far smaller than the wavelength, and a value for a range is a mean over photon energy.", "These are the figures of the magnetic order that is given, and can change much with that order. The plasma energy and colour can be far off if the moments are false.", "The lowest plasmon is taken as the first energy at which ε₁ rises through zero with an ε₂ under 2, or under 5 if that zero is sharp. The strongest peak of energy loss can lie far higher. Over 8 eV ε₁ often grazes zero, so the plasmon can be many eV wide, and another zero could have counted. Its energy hasn't been tested against measurement."], "caution": "The crystal's structure or ground state is in some doubt; see the notes after the results.", "values": {"unscreened_plasma_energy_of_free_electrons_eV": 4.38, "least_unscreened_plasma_energy_over_polarisations_eV": 4.18, "polarisation_of_plasmon_and_onset": "none, as they are those of the mean ε", "lowest_plasmon_eV": 17.57, "interband_onset_eV": null, "reflectance_percent": {"450 nm": 43, "550 nm": 54, "633 nm": 55, "650 nm": 55}, "permittivity_at_633_nm": {"ε1": -2.0, "ε2": 18}, "interband_ε2": {"0.5 eV": 49, "0.75 eV": 30, "1 eV": 32, "1.25 eV": 31, "1.5 eV": 23, "2 eV": 17, "3 eV": 11, "5 eV": 7.4}, "plasmonic_quality_−ε1/ε2_at_633_nm": 0.12, "colour_CIELAB": {"L*": 78, "a*": -1, "b*": 10, "C*": 10}, "sunlight_absorbed_by_an_opaque_piece_percent": 42, "daylight_through_a_10_nm_film_percent": 30, "width_of_hyperbolic_range_eV": 0.0, "absorption_of_a_small_sphere_in_water_um2_per_um3": {"400 to 700 nm": 20, "700 to 1350 nm": 5.7}, "mean_interband_ε2_from_800_to_2500_nm": 30}, "structure": {"cell": {"a": 3.761, "c": 6.345}, "sites": [["Ni", "1a", 0, 0, 0], ["Ni", "4i", 0, 0.5, 0.283], ["Sb", "1c", 0.5, 0.5, 0], ["As", "1b", 0, 0, 0.5]], "relaxed_in": "r²SCAN", "starting_structure": "a calculated one from the Alexandria database"}, "ground_state": {"method": "r²SCAN", "program": "dft", "energy_above_hull_meV_per_atom": 12, "magnetic_order": "ferromagnetic", "kind_of_order_is_decided_in_this_method": false}, "notes_on_the_results": {"notes": ["The free electrons' plasma energy is 4.38 eV (4.5 across c and 4.2 along c). The mean ε₁ first rises through zero at 2.67 eV, but with an ε₂ of 11 that is too damped to count as a plasmon. The lowest zero that is sharp, or has little loss, is the plasmon at 17.57 eV.", "The mean ε₂ of the transitions between bands is already over 1 at 0.3 eV, the lowest energy that is looked at, so no onset is given. A clear window, in which it stays under 1 just above the plasmon, is looked for only where the plasmon lies under 5 eV.", "At 633 nm, by axis, ε is −4.0 + 15i across c and 1.9 + 23i along c.", "The absorption of a small sphere of it in water has no strong, clear peak between 0.5 and 5 eV, but rises to 48 μm² per μm³ by 5 eV. The sphere's plasmon needs ε₁ near −3.5 and a small ε₂.", "From 2.55 eV to 3.12 eV, ε₁ is negative for one polarisation and positive for another, and that is the widest of several such stretches. But to count as hyperbolic it has to be larger in size than ε₂ in both, and no such range is 0.05 eV wide. Within that stretch it comes nearest at 2.84 eV, where ε is 1.3 + 10i across c and −1.4 + 11i along c.", "The remaining notes are on the crystal's structure and ground state.", "The magnetic order is undecided, since the lowest states are too close to rank with confidence. DFT often gives a metal weak moments that the real one lacks, so this one's may not be real.", "The moments vanish in a run with spin–orbit coupling, so the magnetic order that is given may exist only without it."]}, "run_times": {"this_property": ["r²SCAN single point with independent-particle optics (7 atoms, 968 k-points, 484-point k-mesh for the optics, 117 bands, k·p interpolation between the k-points, spin-polarised): 2.2 min on 4 vCPUs (AMD EPYC)."]}}